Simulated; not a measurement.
{"formula": "TiSnS3", "space_group": "Pnma", "property": "electric field gradients and quadrupole couplings", "method": {"name": "r²SCAN+rVV10", "program": "dft", "known_error": "In our tests on 74 crystals, 83 quadrupole couplings of various elements lay typically 10% from the measured ones, and within 25% four times in five, though small ones can be far off."}, "notes": ["The gradients are for atoms at rest. Vzz is the tensor's principal value of largest size. A coupling is the size of eQVzz/h, for the isotope's tabulated quadrupole moment Q (Stone, IAEA, INDC(NDS)-0833, 2021). A site's number counts its element's sites in the structure's order.", "Spin–orbit coupling is left out, which can move the gradients at and beside Sn. In our tests it moved some heavy elements' by next to nothing, and Bi's in Bi₂Se₃ by over half."], "caution": "The crystal's structure or ground state is in some doubt; see the notes after the results.", "structure": {"cell": {"a": 8.971, "b": 3.563, "c": 13.435}, "sites": [["Ti", "4c", 0.1566, 0.25, 0.0477], ["Sn", "4c", 0.0454, 0.25, 0.6714], ["S", "4c", 0.0139, 0.25, 0.8946], ["S", "4c", 0.1795, 0.25, 0.4915], ["S", "4c", 0.2581, 0.25, 0.2146]], "relaxed_in": "r²SCAN+rVV10", "starting_structure": "a calculated one from the Alexandria database"}, "values": {"sites": {"Ti": {"Vzz_1e21_V_per_m2": -1.56, "asymmetry": 0.35, "Vzz_axis": "at 15° to its shortest bond (to S)", "isotope": "49Ti", "quadrupole_coupling_size_MHz": 9.33, "highest_NQR_line_MHz": 1.97}, "Sn": {"Vzz_1e21_V_per_m2": -11.7, "asymmetry": 0.57}, "S1": {"Vzz_1e21_V_per_m2": -1.51, "asymmetry": 0.07, "isotope": "33S", "quadrupole_coupling_size_MHz": 2.53, "highest_NQR_line_MHz": 1.27}, "S2": {"Vzz_1e21_V_per_m2": 3.97, "asymmetry": 0.25, "isotope": "33S", "quadrupole_coupling_size_MHz": 6.66, "highest_NQR_line_MHz": 3.36}, "S3": {"Vzz_1e21_V_per_m2": -5.98, "asymmetry": 0.49, "isotope": "33S", "quadrupole_coupling_size_MHz": 10.0, "highest_NQR_line_MHz": 5.22}}}, "ground_state": {"method": "r²SCAN+rVV10", "program": "dft", "energy_above_hull_meV_per_atom": 0, "magnetic_order": "none"}, "notes_on_the_results": {"notes": ["The remaining notes are on the crystal's structure and ground state.", "In r²SCAN+rVV10, a gap as narrow as this crystal's is often half the real one, or less."]}, "run_times": {"this_property": ["r²SCAN+rVV10 single point with electric field gradients (20 atoms, 84 k-points): 14 s on 16 vCPUs (AMD EPYC)."]}}